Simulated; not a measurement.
{"series": "dissociative adsorption, as the face changes (reaction: In(CH₃)₃(g) → In(CH₃)₂* + CH₃*; crystal: AlN; cover of the other sites: none)", "what_changes": "the face", "about": "These values are gathered from the members' own records, and the series may have further members that aren't given here. A pair of members is compared in the methods that have both. The methods disagree on it if two put it in opposite orders, each by more than any stated margin, and it's otherwise too close to tell if one is within that margin. Signs are counted likewise. A percentage is null where the mean size is within the margin. Agreement between methods doesn't show that they're right.", "quantities": [{"quantity": "the largest rise on the whole way from the reactants to the products, any desorption included, in eV", "methods_and_checks": ["Plane-wave PAW DFT on slabs in the DFT code, with no zero-point terms. A learned potential proposed the structures, r²SCAN+rVV10 converged them, and any other method is a single point on those. This sort of step missed our check against measurements. Against 3 measured activation energies of hydrides' and HCl's sticking on Si(001) and Ge(001), with zero-point terms added and the lowest of our mechanisms for each, r²SCAN+rVV10 was off by 0.33 eV on average (98% of their mean size), and too low in each. On the same structures the error was 0.26 eV (77%) in HSE06-D3(BJ), 0.21 eV (62%) in rev-vdW-DF2, 0.19 eV (57%) in RPBE. An apparent activation energy of sticking is only a rough measure of the saddle's energy from the gas. RPBE has no dispersion term, so can put a state that dispersion binds, as it does a large adsorbed molecule, far too high. The methods' agreement is therefore also counted without it."], "members": [{"member": "(000-1)-2×2 with metal adatoms, at an adatom and the nearest rest atom (bare Al and bare N)", "note": "No saddle was found. Its own record lists a doubt. Its reaction energy is for the product in which In(CH₃)₂ goes to the Al adatom and CH₃ to the N rest atom, and its other values are for a path on which In(CH₃)₂ goes to the N rest atom and CH₃ to the Al adatom.", "r²SCAN+rVV10": 0.0}, {"member": "(10-10), at two bonded surface atoms (bare Al and bare N)", "note": "No saddle was found. Its own record lists a doubt.", "r²SCAN+rVV10": 0.0}, {"member": "(11-20), at two bonded surface atoms (bare Al and bare N)", "note": "Only a part of the step has a saddle."}]}]}